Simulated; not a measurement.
{"formula": "Mn3Ge", "space_group": "Pm-3m", "property": "orbital make-up of the electronic states", "method": {"name": "r²SCAN, with Löwdin's projections of the states", "program": "our DFT code", "known_error": "In our tests on 61 crystals, our DFT code and VASP agreed within 0.05 eV on a centre and 1 point on a share nine times in ten, but another choice of orbitals often changes a share by 10 to 60% of itself, and typically moves a centre by 0.1 eV, or by 0.3 for an early metal's d and 0.7 for a metal's p."}, "notes": ["Our DFT code projects the states on free atoms' orbitals, made orthogonal by Löwdin's method, and our own script averages over energy, so counts and shares are approximate.", "A shell's centre is the mean energy of the middle 80% of its filled states, over all its element's atoms, and its marks are the means around their 10% and 90% points. Its count includes its share of the bonds, so a formally empty shell has one too.", "Energies are from the Fermi level, and states are counted down to −12 eV, or −17 for Ge 4s and Ge 4p. A shell may have gaps between its marks, so its centre is a mean and needn't be a level. Weight in a distant band can pull a mark far out, and the centre too.", "Densities of states are of both spins, and are converged to about 5%, except beside narrow peaks and in dips. Those at the Fermi level are averaged over about 0.1 eV, so beside a steep edge they take in its tail.", "The rest of the states lies in shells that aren't named, such as most elements' outer s, or in no orbital, as between the atoms. Most metals' empty p shells aren't projected on, so their neighbours' counts and shares take in part of that weight.", "The remaining notes are on the crystal's structure and ground state.", "A non-collinear magnetic order, of which none was calculated, may be lower.", "r²SCAN can give a metal moments that are too large, or that the real one lacks, and can choose the wrong order.", "r²SCAN's large moments on Mn made several metals' volumes over 5% too large in our tests."], "caution": "The crystal's structure or ground state is in some doubt; see the notes after the results.", "values": {"filled_shells": {"Mn 3d": {"electrons_per_atom": 5.7, "centre_eV": -2.69, "lower_mark_eV": -4.5, "upper_mark_eV": -0.8}, "Ge 4s": {"electrons_per_atom": 1.5, "centre_eV": -9.57, "lower_mark_eV": -10.9, "upper_mark_eV": -4.1}, "Ge 4p": {"electrons_per_atom": 3.4, "centre_eV": -3.97, "lower_mark_eV": -6.2, "upper_mark_eV": -1.1}}, "states_at_the_fermi_level_per_eV_per_atom": 0.54, "mean_states_per_eV_per_atom_in_ranges_from_the_fermi_level": {"−1.5 to 0 eV": 0.72, "−0.3 to 0 eV": 0.61, "0 to 0.3 eV": 0.6, "0 to 1.5 eV": 0.72}, "shares_at_the_fermi_level_percent": {"Mn 3d": 80, "Ge 4p": 8, "Ge 4s": 1, "the rest": 12}, "states_at_the_fermi_level_per_eV_per_atom_of_its_element": {"Mn 3d": 0.57, "Ge 4s": 0.019, "Ge 4p": 0.17}}, "structure": {"cell": {"a": 3.809}, "sites": [["Mn", "3c", 0, 0.5, 0.5], ["Ge", "1a", 0, 0, 0]], "relaxed_in": "r²SCAN", "starting_structure": "a calculated one from the Materials Project"}, "ground_state": {"method": "r²SCAN", "program": "our DFT code", "energy_above_hull_meV_per_atom": 16, "magnetic_order": "antiferromagnetic"}, "notes_on_the_results": {"notes": ["Within 1.5 eV of the Fermi level the density of states, per eV and atom and averaged over about 0.1 eV, is highest (1.09) at +1.10 eV. It stays above half of that from +0.38 to +1.43 eV. Within 1.5 eV of the Fermi level it is lowest (0.49) at +0.30 eV.", "The remaining notes are on the crystal's structure and ground state.", "In its magnetic order, a distortion strains the crystal by up to 1.4% and shifts atoms by up to 0.07 Å, which is averaged out in the structure that is given."]}, "run_times": {"this_property": ["Our DFT code, r²SCAN single point with density of states (8 atoms, 405 k-points, 2,601-point k-mesh for the density of states, spin-polarised): 23 s on 16 vCPUs (AMD EPYC)."]}}